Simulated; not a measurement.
{"formula": "SrCaMo2O8", "space_group": "I-4m2", "property": "surface energy and band edges", "of": {"face": "(1 1 0)", "terminations": ["2 O, with CaMo at 0.97 Å beneath it as cut", "2 O, with SrMo at 0.99 Å beneath it as cut"]}, "method": {"name": "r²SCAN on a slab, with HSE06 for the band edges that are marked so", "program": "dft", "known_error": "In our tests on ten faces, ionisation energies were on average 0.4 eV off in HSE06 and 0.8 in r²SCAN, and up to 1.1 and 1.7 too low (MgO), and seven faces' affinities 0.3 and 0.4 eV off on average, and up to 0.9 and 1.2; the surface energy is untested."}, "notes": ["The band edges are the crystal's own, and leave out the face's states in the gap, which either side may hold.", "The cut breaks 5.6 Ca–O (2.43 Å) and 5.6 Sr–O (2.46 Å) bonds per nm², for the two new faces together.", "The slab's two sides differ, so its energy and stress are their means, and any pair of numbers is in the order of the terminations.", "The slab is bare and stoichiometric. A learned potential (PET-OMat) chose its cut and starting positions, from which r²SCAN relaxed it, with its middle held. A reconstruction may have been missed.", "The remaining notes are on the crystal's structure and ground state.", "In a wide-gap oxide of Ti, V, Nb, Ta, Mo or W, the gap in r²SCAN is typically 0 to 15% below the measured edge of absorption, by our tests."], "values": {"mean_surface_energy_J_per_m2": 0.54, "ionisation_energy_eV": [8.43, 7.81], "electron_affinity_eV": [4.15, 3.53], "ionisation_energy_hse06_eV": [9.19, 8.58], "electron_affinity_hse06_eV": [3.84, 3.22], "filled_surface_states_above_valence_top_eV": 0.44, "mean_tensile_surface_stress_averaged_over_directions_N_per_m": 0.9, "outer_atoms_move_out_from_slab_middle_A": [{"O": 0.06}, {"O": -0.04}]}, "structure": {"cell": {"a": 7.53, "c": 6.707}, "sites": [["Sr", "2a", 0, 0, 0], ["Ca", "2c", 0, 0.5, 0.25], ["Mo", "2b", 0, 0, 0.5], ["Mo", "2d", 0, 0.5, 0.75], ["O", "8i", 0.187, 0, 0.6598], ["O", "8i", 0.3184, 0, 0.084]], "relaxed_in": "r²SCAN", "starting_structure": "a calculated one from the Alexandria database", "slab": {"atoms": 36, "thickness_A": 16.0, "surface_cell": {"a": 6.29, "b": 6.29, "gamma": 115.6}}}, "ground_state": {"method": "r²SCAN", "program": "dft", "energy_above_hull_meV_per_atom": 51, "magnetic_order": "none"}, "run_times": {"this_property": ["The learned potential PET-OMat, first guess at the structure, which DFT may not use (12 atoms): 9 s on 4 vCPUs (Intel Xeon).", "The learned potential PET-OMat, screening and relaxations of candidate slabs, 3 runs (at most 128 atoms): from 2.6 min (1 face) to 13 min (13 faces) on 16 vCPUs (AMD EPYC), summing to 19 min.", "r²SCAN relaxation in a fixed cell, 8 runs (9 k-points, cell with vacuum): from 12 s (24 atoms, 5 steps) to 41 s (48 atoms, 8 steps) on 16 vCPUs (AMD EPYC), summing to 3.2 min.", "r²SCAN single point, 9 runs: from 13 s (12 atoms, 80 k-points) to 40 s (36 atoms, 9 k-points, cell with vacuum) on 4 vCPUs (AMD EPYC), summing to 3.6 min.", "r²SCAN single point, 9 runs (cell with vacuum): from 15 s (36 atoms, 16 k-points) to 29 s (48 atoms, 16 k-points) on 16 vCPUs (AMD EPYC), summing to 3.3 min.", "r²SCAN single point with band energies, 4 runs (cell with vacuum): from 27 s (36 atoms, 16 k-points, bands at 20 k-points) to 43 s (48 atoms, 16 k-points, bands at 13 k-points) on 16 vCPUs (AMD EPYC), summing to 2.4 min.", "r²SCAN single point with band energies, 2 runs (12 atoms, bands at 1 k-point): 6 s (3×3×3 k-mesh) and 8 s (32 k-points) on 4 vCPUs (AMD EPYC).", "HSE06 single point with band energies (12 atoms, 3×3×3 k-mesh, bands at 1 k-point): 8 s on 16 vCPUs (AMD EPYC).", "HSE06 single point, 4 runs (4 k-points, cell with vacuum): from 11 s (24 atoms) to 31 s (36 atoms) on 16 vCPUs (AMD EPYC), summing to 92 s.", "Together these used 8.1 vCPU-hours.", "These runs were for 4 cuts of its faces together."]}}